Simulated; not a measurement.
{"formula": "Zr2MnZn", "space_group": "P4/mmm", "property": "magnetocrystalline anisotropy and orbital moments", "method": {"name": "r²SCAN with spin–orbit coupling, in the projected form, by second variation, summed by tetrahedra", "program": "dft", "known_error": "On 20 ferromagnetic metals in our tests, given their measured structures and orders, it had the measured easy direction for 16 and the anisotropy constant within a factor of two for 10, but another order can reverse its sign. r²SCAN has no unique form for spins that can tilt. On 60 random magnets with small cells, in the DFT code but with smearing, older PAW data and coarser k-meshes, the spin–orbit part in its multicollinear form, which we trust less, differed from the projected form's by a median of 21%, and had the other sign for 6. In the projected form, second variation came within 10% of self-consistent runs for 56 of the 58 of those that had both."}, "notes": ["The anisotropy is for 0 K, and includes the dipolar energy. We haven't tested the orbital moments against measurements.", "The remaining notes are on the crystal's structure and ground state.", "r²SCAN can give a metal moments that are too large, or that the real one lacks, and can choose the wrong order."], "structure": {"cell": {"a": 4.797, "c": 3.248}, "sites": [["Zr", "2e", 0, 0.5, 0.5], ["Mn", "1a", 0, 0, 0], ["Zn", "1c", 0.5, 0.5, 0]], "relaxed_in": "r²SCAN", "starting_structure": "a calculated one from the Alexandria database"}, "values": {"anisotropy_constant_MJ_per_m3": -0.45, "anisotropy_energy_meV_per_magnetic_atom": -0.21, "easy_plane_at_right_angles_to": "c", "direction_is_clear_of_the_k_point_error": true, "field_that_turns_it_out_of_the_plane_T": 4.0, "spin_magnetisation_T": 0.29, "orbital_moments_μB": {"spins along c": {"Zr": -0.019, "Mn": 0.005}, "spins along a": {"Zr": -0.023, "Mn": -0.008}}}, "ground_state": {"method": "r²SCAN", "program": "dft", "energy_above_hull_meV_per_atom": 94, "magnetic_order": "ferromagnetic"}, "notes_on_the_results": {"notes": ["Spin–orbit coupling is added to the collinear state by second variation. In r²SCAN the spin moments within atomic spheres are Zr −0.50, Mn 3.49 μB. The magnetic atoms are taken to be those of Mn.", "The spins lie in the plane at right angles to c. Along c they cost 0.212 meV per magnetic atom more, so K = −0.45 MJ/m³, to within about 0.03 from the k-points and how they are summed.", "In meV per magnetic atom, the energy along a less that along c is made of −0.227 from spin–orbit coupling in second variation with smearing, −0.030 from removing the smearing and +0.046 from the dipolar fields between the atoms (without a sample's shape). Half the change in each element's spin–orbit energy is Zr −0.320, Mn +0.082, Zn +0.012. That splits what two elements cause together equally between them, and would add up to the first part if second order were exact.", "Orbital moments are means over a site's atoms, projected on orthogonalised (Löwdin) atomic orbitals, in second variation, and positive where parallel to the atom's spin.", "As a magnet it has no easy axis, and so no magnetic hardness.", "The dipolar part is summed over the spin density of the run without spin–orbit coupling. It leaves out each atom's field on itself, taking an atom to be all the points that lie nearest to it. With touching spheres as the atoms, it would be +0.044 meV per magnetic atom, in place of +0.046.", "In its projected form, r²SCAN sees the spin density only along the direction that is being tested, so a tilt of the spins away from that direction has no exchange field.", "The finest k-mesh has 4,096 points. The directions' energies are summed on it by tetrahedra, which have no smearing but converge more slowly with the k-mesh. The density, the spin and orbital moments and the elements' shares have a Gaussian smearing of 0.1 eV. The PAW data and the cutoff, of 528 eV, are the defaults of the DFT code."]}, "run_times": {"this_property": ["r²SCAN single point (4 atoms, 512 k-points, spin-polarised): 19 s on 4 vCPUs (Intel Xeon).", "NumPy and SciPy, dipolar sum over the spin density: 2 s on 4 vCPUs (Intel Xeon).", "r²SCAN single point with force-theorem magnetic anisotropy, continued from the converged state (4 atoms, 512 k-points, 4,096-point k-mesh for the non-self-consistent bands, spin-polarised): 2.1 min on 4 vCPUs (Intel Xeon).", "Together these used 9.9 vCPU-minutes."]}}